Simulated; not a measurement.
{"formula": "Na2PbBr4", "space_group": "Cmmm", "property": "refractive index and optical absorption", "method": {"name": "r²SCAN with spin–orbit coupling, by independent particles, with the shift that would give HSE06's gap without the coupling, and without excitons, local fields or phonons", "program": "dft", "known_error": "In our tests it missed 15 measured gaps of compounds of Tl, Pb or Bi by 0.4 eV on average, mostly too low, and eight refractive indices were 4% too high."}, "notes": ["Each transition is smeared by 0.1 eV, which limits how well an onset is placed.", "In our tests on five halides of Tl or Pb, HSE06's gap with the coupling was 0.4 to 1.0 eV narrower than the measured one.", "The remaining notes are on the crystal's structure and ground state.", "Without spin–orbit coupling, the gap in r²SCAN+rVV10 of a halide of Tl or Pb is typically about 10% too narrow.", "With spin–orbit coupling a gap in r²SCAN+rVV10 is usually too narrow, so it needn't be nearer the real one than the gap without."], "values": {"refractive_index_at_long_wavelengths": 1.97, "electronic_permittivity": 3.88, "refractive_index_at_589_nm": 2.06, "refractive_index_at_589_nm_by_polarisation": {"along a": 2.05, "along b": 2.05, "along c": 2.07}, "birefringence_at_long_wavelengths": 0.022, "birefringence_at_589_nm": 0.028, "abbe_number": 14, "onset_of_direct_absorption_at_1_per_μm_eV": 3.66, "onset_above_band_gap_eV": 0.15, "onset_of_direct_absorption_at_10_per_μm_eV": 3.8, "direct_absorption_at_589_nm_per_μm": 0, "efficiency_of_an_ideal_solar_cell_0.5_μm_thick_by_direct_absorption_percent": 0.6}, "structure": {"cell": {"a": 8.279, "b": 11.97, "c": 4.28}, "sites": [["Na", "4e", 0.25, 0.25, 0], ["Pb", "2c", 0.5, 0, 0.5], ["Br", "4g", 0.2423, 0, 0], ["Br", "4j", 0, 0.2482, 0.5]], "relaxed_in": "r²SCAN+rVV10", "starting_structure": "a calculated one, made by putting other elements into a structure from the Materials Project or the Crystallography Open Database and relaxing it with the learned potential PET-OMat"}, "ground_state": {"method": "r²SCAN+rVV10", "program": "dft", "energy_above_hull_meV_per_atom": 25, "magnetic_order": "none"}, "notes_on_the_results": {"notes": ["Every transition is moved up by 0.42 eV, which without the coupling would make the least direct gap 4.21 eV, as in HSE06. The coupling narrows r²SCAN's least direct gap by 0.55 eV, to 3.24 eV, which the shift makes 3.66 eV. It narrows r²SCAN's band gap by 0.56 eV, and the same change turns the 4.07 eV in HSE06 into 3.51 eV.", "All polarisations reach 1 per μm together, at 3.66 eV.", "Up to 11 eV, the mean ε₂, smoothed by 0.1 eV, has peaks of 3.2 at 4.1 eV, 4.9 at 5.3 eV, 4.2 at 6.4 eV and 4.3 at 9.6 eV.", "Without the coupling, by the same functional and shift, absorption would reach 1 per μm at 4.21 eV, which is 0.14 eV above its band gap of 4.07 eV; the spread between polarisations would be 0.39 eV; the index at 589 nm would be 2.00; the Abbe number would be 19.3; a film's efficiency would be 0.0%."]}, "run_times": {"this_property": ["r²SCAN single point, 2 runs (7 atoms): 7 s (54 k-points) and 11 s (225 k-points) on 4 vCPUs (AMD EPYC).", "r²SCAN single point with band energies, 3 runs (7 atoms, 54 k-points): from 8 s (bands at 11 k-points) to 14 s (bands at 77 k-points) on 4 vCPUs (AMD EPYC), summing to 32 s.", "HSE06 single point with band energies (7 atoms, 45 k-points, bands at 7 k-points): 10 s on 16 vCPUs (AMD EPYC).", "r²SCAN+SOC single point with band energies (7 atoms, 54 k-points, with a search for the band edges over many further k-points): 6 s on 16 vCPUs (AMD EPYC).", "r²SCAN+SOC single point with independent-particle optics (7 atoms, 105 k-points, 6,720-point k-mesh for the optics, 136 bands): 6.0 min on 16 vCPUs (AMD EPYC).", "r²SCAN single point with independent-particle optics (7 atoms, 105 k-points, 6,720-point k-mesh for the optics, 68 bands): 45 s on 16 vCPUs (AMD EPYC).", "r²SCAN single point with independent-particle optics (7 atoms, 80 k-points, 20-point k-mesh for the optics, 68 bands, k·p interpolation between the k-points): 47 s on 4 vCPUs (Intel Xeon).", "Together these used 2.0 vCPU-hours."]}}